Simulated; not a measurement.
{"formula": "C10H8O4", "space_group": "P-1", "property": "relaxed structure and formation energy", "method": {"name": "r²SCAN+rVV10", "program": "dft", "known_error": "On molecular and organic crystals with hydrogen in our tests, none with a Hubbard U, it put 14 formation energies 0.1 eV per atom below their measured enthalpies, and made volumes 5% too small, on average. Its competing phases and elements may have used any of our builds. Put on one zero, their energies agreed within 0.13 meV per atom in nine of ten, but about one magnetic run in fifty ended in another state."}, "notes": ["The hull is built from a list of measured and predicted phases of these elements, in the same method. Most of those were relaxed by a learned potential and then loosely by DFT, which in a few left the potential's cell as it was.", "The formation energy leaves out zero-point energy, which matters with so much hydrogen.", "The cohesive energy is relative to free atoms, and not to free molecules.", "An organic compound can lie far above the hull and still keep, since its bonds change only over high barriers.", "The groups are judged by their atoms' distances, and leave out bonds to metals.", "A label such as C1 counts that element's sites, in the structure's order.", "The formation energy is relative to graphite, H₂ molecules and O₂ molecules.", "In a crystal of molecules, the gap in r²SCAN+rVV10 was typically 35 to 45% narrower than by G₀W₀ in our tests."], "values": {"formation_energy_eV_per_atom": -0.317, "energy_above_hull_meV_per_atom": 265, "cohesive_energy_eV_per_atom": 5.19, "band_gap_eV": 2.52, "gap_is_direct": true, "least_direct_gap_eV": 2.52, "density_g_per_cm3": 1.49, "volume_Å3_per_atom": 9.73, "magnetic_order": "none", "covalent_groups_of_non_metals_per_formula_unit": {"C10H6O3": 1, "H2O": 1}, "dimensions_of_bonding": 0, "is_polar": false, "nearest_neighbours_Å": {"H–O": 0.98, "C–H": 1.08, "C–O": 1.21, "C–C": 1.39}, "neighbours": {"C1, C2, C3, C4 and C6": "1 H at 1.08 Å and 2 C at 1.39 to 1.41 Å (C–C–C 120°)", "C5 and C8": "3 C at 1.40 to 1.46 Å", "C7, C9 and C10": "1 O at 1.21 to 1.28 Å and 2 C at 1.41 to 1.52 Å", "H1, H2, H3, H4 and H5": "1 C at 1.08 Å", "H6": "2 O at 1.07 and 1.40 Å (173° apart)", "H7": "1 O at 0.98 Å, facing 1 O at 1.70 Å (O–H···O 175°)", "H8": "1 O at 0.98 Å, facing 1 O at 1.76 Å (O–H···O 175°)", "O1 and O3": "1 C at 1.21 to 1.22 Å", "O2": "1 H at 1.07 Å and 1 C at 1.28 Å", "O4": "3 H (2 at 0.98 and 1 at 1.40 Å)"}, "lowest_mixture_of_other_formulas": [{"formula": "H2O", "space_group": "R-3", "share_of_atoms": 0.545, "formation_energy_eV_per_atom": -1.067, "structure_is_from": "the Materials Project"}, {"formula": "C", "share_of_atoms": 0.455}], "energy_above_that_mixture_meV_per_atom": 265}, "measured": ["Measured at 173 K: a = 6.928 Å, b = 8.100 Å, c = 9.124 Å, α = 75.23°, β = 85.62° and γ = 66.77° (Ohsedo et al., RSC Advances, 2013; COD 7238810). The relaxed volume is 5.9% smaller. In the measured cell, the relaxed fractional coordinates put every atom but H within 0.13 Å of its measured place, and every H within 0.22 Å. A measured place of H is often rough, above all where it was found with X-rays, which hardly see H and put it too near the atom that it is bonded to.", "Measured: volume 10.34 Å³/atom (173 K, diffraction).", "Measured: volume 9.21 Å³/atom (298 K, diffraction)."], "structure": {"cell": {"a": 6.778, "b": 8.011, "c": 9.022, "alpha": 74.84, "beta": 83.45, "gamma": 64.83}, "sites": [["C", "2i", 0.1777, 0.4162, 0.307], ["C", "2i", 0.1811, 0.3478, 0.1792], ["C", "2i", 0.2004, 0.2988, 0.4531], ["C", "2i", 0.2088, 0.1608, 0.1974], ["C", "2i", 0.2268, 0.1106, 0.4727], ["C", "2i", 0.232, 0.0424, 0.3432], ["C", "2i", 0.254, 0.0103, 0.7783], ["C", "2i", 0.2527, 0.9877, 0.623], ["C", "2i", 0.2898, 0.7952, 0.678], ["C", "2i", 0.2923, 0.8032, 0.8409], ["H", "2i", 0.1584, 0.5611, 0.2916], ["H", "2i", 0.1669, 0.4401, 0.0654], ["H", "2i", 0.1993, 0.3507, 0.5527], ["H", "2i", 0.2139, 0.1084, 0.0971], ["H", "2i", 0.2573, 0.8961, 0.3577], ["H", "2i", 0.3709, 0.5293, 0.6892], ["H", "2i", 0.3763, 0.2744, 0.8063], ["H", "2i", 0.4602, 0.6704, 0.124], ["O", "2i", 0.2323, 0.1385, 0.8372], ["O", "2i", 0.3144, 0.6652, 0.6112], ["O", "2i", 0.3143, 0.6926, 0.9653], ["O", "2i", 0.4679, 0.3456, 0.7818]], "relaxed_in": "r²SCAN+rVV10", "before_relaxation": {"source": "a measured one from the Crystallography Open Database", "space_group": "P-1", "cell": {"a": 6.928, "b": 8.1, "c": 9.124, "alpha": 75.23, "beta": 85.62, "gamma": 66.77}, "sites": [["C", "2i", 0.1734, 0.4077, 0.3044], ["C", "2i", 0.1811, 0.3413, 0.1781], ["C", "2i", 0.1963, 0.2912, 0.4481], ["C", "2i", 0.2122, 0.158, 0.1935], ["C", "2i", 0.2281, 0.1056, 0.465], ["C", "2i", 0.2364, 0.0392, 0.3368], ["C", "2i", 0.2542, 0.0075, 0.7681], ["C", "2i", 0.2549, 0.9827, 0.615], ["C", "2i", 0.2949, 0.795, 0.6694], ["C", "2i", 0.2963, 0.8026, 0.8304], ["H", "2i", 0.147, 0.54, 0.292], ["H", "2i", 0.166, 0.427, 0.077], ["H", "2i", 0.191, 0.338, 0.538], ["H", "2i", 0.222, 0.108, 0.11], ["H", "2i", 0.26, 0.911, 0.3465], ["H", "2i", 0.367, 0.54, 0.678], ["H", "2i", 0.379, 0.285, 0.801], ["H", "2i", 0.48, 0.658, 0.134], ["O", "2i", 0.2308, 0.134, 0.8254], ["O", "2i", 0.3214, 0.6654, 0.6026], ["O", "2i", 0.3206, 0.6942, 0.953], ["O", "2i", 0.4576, 0.3527, 0.7833]]}}, "notes_on_the_results": {"notes": ["DFT reaches this structure both by itself and after a learned potential has taken the relaxation's first steps. No distortion of lower symmetry was looked for, except any that an order of spins or orbitals brings, so the crystal may be unstable against one.", "Its volume ends 6% smaller than in the measured structure from which it began. The calculation leaves out thermal and zero-point expansion.", "The strongest bonds, judged by their lengths, form separate C₁₀H₈O₄ groups, and the shortest contact between those is H–O at 1.70 Å. Between atoms other than H it is O–O at 2.68 Å.", "Another structure of this formula, one from the Materials Project in space group P-1 too, whose strongest bonds, judged by their lengths, form chains, lies 42 meV per atom below the crystal. That structure has a formation energy of −0.359 eV per atom and 8.8 Å³ per atom, and is listed with 22 atoms in its primitive cell. On its own mesh of k-points, that structure's gap is 3.5 eV in r²SCAN+rVV10.", "No moments survive from a start with parallel spins.", "The band gap is direct, at the zone-boundary point k = (0.5, 0, 0.5). Here k is in the reciprocal axes of the conventional cell."]}, "run_times": {"relaxation_and_ground_state": ["The learned potential PET-MAD, first guess at the structure, which DFT may not use (44 atoms): 33 s on 4 vCPUs (AMD EPYC).", "r²SCAN+rVV10 single point, 2 runs (44 atoms, 24 k-points, spin-polarised): 11 to 16 s each on 16 vCPUs (Intel Xeon).", "r²SCAN+rVV10 relaxation, 4 runs (44 atoms): from 13 s (24 k-points, 2 steps) to 54 s (24 k-points, 16 steps) on 16 vCPUs (Intel Xeon), summing to 1.9 min.", "r²SCAN+rVV10 single point with band energies, 3 runs (44 atoms, 24 k-points): from 11 s (bands at 38 k-points) to 45 s (bands at 108 k-points) on 16 vCPUs (Intel Xeon), summing to 69 s.", "Together these used 59 vCPU-minutes."]}}